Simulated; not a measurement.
{"formula": "CoMnS2", "space_group": "P-4m2", "property": "dielectric response", "method": {"name": "r²SCAN+U+rVV10 (U = 2.3 eV on Co and 1.7 eV on Mn) finite displacements for the vibrations and the Born charges, by forces and Berry phases, and HSE06 perturbation theory for the electronic permittivity, at 0 K, in its magnetic order", "program": "dft", "known_error": "In our tests of this method on magnetic insulators in which HSE06 gave a value, most of them with a U, the electronic permittivity was typically 5% from the measured one (12 crystals, whose mean errors reached 10%), and the static one typically 7% (15, many measured at room temperature, whose mean errors reached 21%), but no tested crystal was made of layers or chains."}, "notes": ["Perturbation theory here doesn't take r²SCAN with spin, so the electronic permittivity is HSE06's, on the same structure.", "HSE06, or a U, can also open a gap in a crystal that is really a metal, and an insulator's response then doesn't apply to it.", "The indices and the reflectance, at normal incidence, hold well below the gap and above the vibrations, and the polarisability is by Clausius and Mossotti's relation. A single permittivity is a mean over directions, and the single index and the reflectance follow from the mean electronic permittivity. The principal indices are listed lowest first, and the birefringence is their spread.", "Tensors have x along a and y in the plane of a and b, and a Born tensor is that of the atom at its site's listed position, with a row for each direction of the field.", "The listed frequencies are harmonic, at Γ and transverse, with each degenerate set given once. Stability away from Γ wasn't calculated.", "The static permittivity is for a cell that keeps its shape, so it leaves out any part from a piezoelectric strain.", "The remaining notes are on the crystal's structure and ground state.", "Without a U, r²SCAN+rVV10 can turn an insulating sulfide or selenide with moments into a metal, as r²SCAN did GaV₄S₈ in our tests, though most such metals had no gap in HSE06 either.", "r²SCAN+rVV10 can give a metal moments that are too large, or that the real one lacks, and can choose the wrong order."], "caution": "Some of these results are doubtful; see the notes after them.", "structure": {"cell": {"a": 3.972, "c": 4.786}, "sites": [["Co", "1a", 0, 0, 0], ["Mn", "1b", 0.5, 0.5, 0], ["S", "2g", 0, 0.5, 0.2565]], "relaxed_in": "r²SCAN+rVV10", "starting_structure": "a calculated one from the Alexandria database"}, "values": {"static_permittivity": 10.3, "electronic_permittivity": 6.41, "ionic_permittivity": 3.9, "refractive_index": 2.53, "principal_refractive_indices": [2.204, 2.682, 2.682], "birefringence": 0.478, "reflectance_below_the_gap": 0.188, "electronic_polarisability_Å3_per_formula_unit": 11.9, "static_permittivity_tensor": [[12.5, 0, 0], [0, 12.5, 0], [0, 0, 5.87]], "electronic_permittivity_tensor": [[7.19, 0, 0], [0, 7.19, 0], [0, 0, 4.86]], "born_charges_e": [{"site": "Co", "mean": 2.08, "tensor": [[2.61, 0, 0], [0, 2.61, 0], [0, 0, 1.02]]}, {"site": "Mn", "mean": 1.78, "tensor": [[2.06, 0, 0], [0, 2.06, 0], [0, 0, 1.24]]}, {"site": "S", "mean": -1.93, "tensor": [[-1.98, 0, 0], [0, -2.68, 0], [0, 0, -1.13]]}], "infrared_active_frequencies_cm-1": [129, 152, 240, 284, 319], "permittivity_that_each_adds": [0.01, 0.0, 3.05, 0.32, 0.51], "other_optical_frequencies_cm-1": [268], "highest_polar_longitudinal_frequency_cm-1": 354}, "ground_state": {"method": "r²SCAN+rVV10", "program": "dft", "energy_above_hull_meV_per_atom": 160, "magnetic_order": "ferrimagnetic"}, "notes_on_the_results": {"notes": ["In r²SCAN+rVV10 the gap is under 0.3 eV, so the crystal was relaxed again in r²SCAN+U+rVV10, with a U of 2.3 eV on Co and 1.7 eV on Mn. These results are for that crystal, and the structure that is given is the one from which it began. The new cell is 3.0% larger, and its gap on the k-mesh is 1.22 eV.", "Of the 3.90 that the ions add to the mean permittivity, 3.05 comes from the vibration at 240 cm⁻¹ (kinetic energy 67% S and 32% Co), 0.51 from that at 319 cm⁻¹ (69% S and 31% Mn) and 0.32 from that at 284 cm⁻¹ (64% S, 19% Co and 17% Mn). The polar vibrations' mean frequency, weighted by what each adds and taken over inverse squares, is 250 cm⁻¹.", "The lowest optical vibration's kinetic energy is 52% Mn and 48% Co, and the highest one's 69% S and 31% Mn.", "In r²SCAN+U+rVV10 the crystal relaxed again to a c axis 8% shorter than the given structure's. So the given structure's own values may differ.", "The crystal has no gap in r²SCAN+rVV10, and a separate run found one of 1.29 eV in HSE06.", "Where the gap without exact exchange is narrow or closed, as it is here, HSE06's electronic permittivity can be far off.", "For comparison, the crystal was relaxed again and calculated wholly in PBEsol, with a U of 3.32 eV on Co and 3.9 eV on Mn, without dispersion forces. Against the new cell's, its volume there is 0.7% larger. Its gap on the k-mesh is then 0.81 eV. That gives a mean electronic permittivity of 8.13 and a static one of 11.6, with the lowest vibration at 137 cm⁻¹. That relaxation, and any run in PBEsol with phonons or Berry phases, count in this record's times, but not in its values.", "The remaining notes are on the crystal's structure and ground state.", "The crystal's relaxation moved far from the starting structure.", "Learned potentials relaxed some other structures of this formula and put them higher, and DFT didn't calculate them, so one may still be lower."]}, "run_times": {"this_property": ["r²SCAN+U+rVV10 single point, 4 runs (4 atoms, spin-polarised): from 8 s to 9 s (both of those: 5×5×5 k-mesh, light settings) on 4 vCPUs (AMD EPYC), summing to 35 s.", "r²SCAN+U+rVV10 search for the lowest filling of the orbitals, 2 runs (4 atoms, 32 k-points, spin-polarised, light settings): 9 to 16 s each on 4 vCPUs (AMD EPYC).", "r²SCAN+U+rVV10 relaxation, 2 runs (4 atoms, 250 k-points, spin-polarised): 15 s (2 steps) and 30 s (8 steps) on 4 vCPUs (AMD EPYC).", "r²SCAN+U+rVV10 relaxation (4 atoms, 490 k-points, spin-polarised, 2 steps): 10 s on 16 vCPUs (AMD EPYC).", "r²SCAN+U+rVV10 single point with band energies, 2 runs (4 atoms, 490 k-points, spin-polarised): 14 s (bands at 20 k-points) and 22 s (bands at 91 k-points) on 4 vCPUs (AMD EPYC).", "r²SCAN+U+rVV10 finite-difference Γ-point phonons with their ground state (4 atoms, 192 k-points, spin-polarised): 41 s on 16 vCPUs (AMD EPYC).", "r²SCAN+U+rVV10 single point with Berry-phase polarisation, 8 runs (4 atoms, 7×7×7 k-mesh, spin-polarised): 8 to 26 s each on 4 vCPUs (AMD EPYC), summing to 2.1 min.", "HSE06 single point (4 atoms, 54 k-points, spin-polarised): 28 s on 16 vCPUs (AMD EPYC).", "HSE06 DFPT permittivity and Born charges with their ground state (4 atoms, 54 k-points, further k-points of its own for the field's response, spin-polarised): 90 s on 16 vCPUs (AMD EPYC).", "PBEsol+U single point, 5 runs (4 atoms, spin-polarised): from 4 s (108 k-points) to 8 s (512 k-points) on 4 vCPUs (AMD EPYC), summing to 31 s.", "PBEsol+U search for the lowest filling of the orbitals, 2 runs (4 atoms, 32 k-points, spin-polarised, light settings): 3 to 9 s each on 4 vCPUs (AMD EPYC).", "PBEsol+U relaxation, 2 runs (4 atoms, spin-polarised): 16 s (490 k-points, 2 steps) and 22 s (250 k-points, 8 steps) on 4 vCPUs (AMD EPYC).", "PBEsol+U single point with band energies, 3 runs (4 atoms, 490 k-points, spin-polarised): from 10 s (bands at 21 k-points) to 14 s (bands at 157 k-points) on 4 vCPUs (AMD EPYC), summing to 34 s.", "PBEsol+U DFPT Γ-point phonons, permittivity and Born charges with their ground state (4 atoms, 288 k-points, further k-points of its own for the field's response, spin-polarised): 86 s on 4 vCPUs (AMD EPYC).", "Together these used 76 vCPU-minutes."]}}